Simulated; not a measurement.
{"formula": "Al2Se2ICl", "space_group": "Cm", "property": "refractive index and optical absorption", "method": {"name": "r²SCAN+rVV10 by independent particles, moved to HSE06's gap, without excitons, local fields, phonons or spin–orbit coupling", "program": "dft", "known_error": "In our tests on 54 crystals with direct gaps over 1.2 eV, it missed the refractive index measured below the gap by 3% on average, while Abbe numbers were about a quarter too high, and absorption near the edge was often only half the measured."}, "notes": ["Local fields would lower the index and the absorption most for light polarised perpendicular to its chains. If p, d or f levels of I form a band edge, spin–orbit coupling mixes them, which can brighten a weak or forbidden transition, though not one that parity forbids, and can shrink the spread between polarisations.", "The onsets share the error of HSE06's gap. In our tests on 150 semiconductors to which it gave 1 to 4 eV, HSE06 missed the measured gap by 0.3 eV on average, and was up to about 1 eV too narrow in ionic ones.", "The remaining notes are on the crystal's structure and ground state.", "The gap in r²SCAN+rVV10 is typically 20 to 30% too narrow, by our tests."], "caution": "Some of these results are doubtful; see the notes after them.", "structure": {"cell": {"a": 14.69, "b": 3.853, "c": 7.045, "beta": 116.89}, "sites": [["Al", "2a", 0, 0, 0], ["Al", "2a", 0.3549, 0, 0.0969], ["Se", "2a", 0.5404, 0, 0.2363], ["Se", "2a", 0.8127, 0, 0.8603], ["I", "2a", 0.2943, 0, 0.3716], ["Cl", "2a", 0.0582, 0, 0.7768]], "relaxed_in": "r²SCAN+rVV10", "starting_structure": "a calculated one from the Open Quantum Materials Database"}, "values": {"refractive_index_at_long_wavelengths": 2.06, "electronic_permittivity": 4.24, "refractive_index_at_589_nm": 2.13, "refractive_index_at_589_nm_by_polarisation": {"at 55° from a": 2.06, "along b": 2.15, "at 28° from c": 2.17}, "birefringence_at_long_wavelengths": 0.099, "birefringence_at_589_nm": 0.11, "abbe_number": 21, "onset_of_direct_absorption_at_1_per_μm_eV": 4.01, "onset_above_band_gap_eV": 1.18, "onset_of_direct_absorption_at_10_per_μm_eV": 4.93, "direct_absorption_at_589_nm_per_μm": 0, "efficiency_of_an_ideal_solar_cell_0.5_μm_thick_by_direct_absorption_percent": 0.9}, "ground_state": {"method": "r²SCAN+rVV10", "program": "dft", "energy_above_hull_meV_per_atom": 26, "magnetic_order": "none"}, "notes_on_the_results": {"notes": ["Every transition is moved up by 0.44 eV, which makes the least direct gap 2.82 eV, as in HSE06. That is also its band gap.", "The transition across r²SCAN+rVV10's least direct gap, at Γ, is weak: its Kane energy 2|p|²/m is 0.09 eV, as a mean over polarisations. The first transition at that point whose mean Kane energy is 1 eV or more lies 1.34 eV higher.", "Direct absorption that is under 1 per μm, but can still matter in a thick piece, begins at the least direct gap of 2.82 eV.", "Some polarisation reaches 1 per μm at 3.75 eV, and at 4.20 eV all of them do, a spread of 0.45 eV. The first polarisation lies along c and the last nearly perpendicular to the bc plane, 81° apart.", "Up to 10 eV, the mean ε₂, smoothed by 0.1 eV, has a peak of 8.0 at 7.8 eV.", "Sunlight (AM1.5G) offers 2.9 mA/cm² above the band gap of 2.82 eV, of which a film 500 nm thick on a mirror, with no reflection at its front, absorbs 0.4. With only the radiative loss of a perfect absorber with that gap, a film's efficiency would be 0.9%.", "Spin–orbit coupling, which is left out, narrows the least direct gap by 0.11 eV, and may move the onsets by as much. The Abbe number would be lower, with the edge so near to blue light."]}, "run_times": {"this_property": ["HSE06 single point with band energies (6 atoms, 48 k-points, bands at 3 k-points): 12 s on 16 vCPUs (AMD EPYC).", "r²SCAN+rVV10 single point with independent-particle optics (6 atoms, 96 k-points, 48-point k-mesh for the optics, 63 bands, k·p interpolation between the k-points): 42 s on 4 vCPUs (Intel Xeon).", "r²SCAN+rVV10 single point with independent-particle optics (6 atoms, 96 k-points, 1 k-point for the optics, 12 empty bands): 32 s on 4 vCPUs (Intel Xeon).", "Together these used 8.1 vCPU-minutes."]}}